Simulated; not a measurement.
{"formula": "OsBr5", "space_group": "P-1", "property": "effective masses", "method": {"name": "r²SCAN+rVV10 without spin–orbit coupling or phonons, as the bare bands' conductivity masses, averaged over each edge's carriers at 300 K", "program": "The DFT code and BoltzTraP2 26.3.1"}, "notes": ["A carrier's mass is the harmonic mean over directions.", "The distance to the next band is the least at one k-point, among the states within 0.1 eV of the edge.", "Spin–orbit coupling on its heavy atoms can change the masses markedly.", "The moments are held in their order, which a real crystal may have lost at 300 K. Another order, even of nearly the same energy, can halve or double a heavy mass.", "The remaining notes are on the crystal's structure and ground state.", "Without a U, the gap in r²SCAN+rVV10 of a compound with moments on an open d shell can be several times too narrow.", "With spin–orbit coupling a gap in r²SCAN+rVV10 is usually too narrow, so it needn't be nearer the real one than the gap without.", "The magnetic orders were compared without spin–orbit coupling, which is strong on Os, and can change which is lowest.", "r²SCAN+rVV10 can choose the wrong magnetic order, or give one to a crystal that really has none."], "caution": "Some of these results are doubtful; see the notes after them.", "structure": {"cell": {"a": 6.345, "b": 6.928, "c": 9.361, "alpha": 109, "beta": 90.65, "gamma": 116.96}, "sites": [["Os", "2i", 0.1038, 0.2128, 0.2154], ["Br", "2i", 0.0741, 0.8132, 0.5636], ["Br", "2i", 0.1205, 0.6117, 0.8484], ["Br", "2i", 0.2509, 0.1891, 0.9556], ["Br", "2i", 0.3158, 0.0121, 0.255], ["Br", "2i", 0.4539, 0.5852, 0.3389]], "relaxed_in": "r²SCAN+rVV10", "starting_structure": "a calculated one from the Open Quantum Materials Database"}, "values": {"electron_mass_mₑ": 6.5, "electron_masses_by_direction_mₑ": {"along [110]": 2.6, "at 7° from [011]": 21, "at 20° from [1−11]": 41}, "electron_density_of_states_mass_mₑ": 8.2, "effective_density_of_conduction_states_at_300_K_per_cm3": 5.8e+20, "distance_to_the_next_conduction_band_of_its_spin_eV": 0.0, "hole_mass_mₑ": 3.1, "hole_masses_by_direction_mₑ": {"at 16° from b": 2.1, "at 26° from [110]": 3.4, "at 16° from the normal to the ab plane": 5.5}, "hole_density_of_states_mass_mₑ": 5.0, "effective_density_of_valence_states_at_300_K_per_cm3": 2.8e+20, "distance_to_the_next_valence_band_of_its_spin_eV": 0.0}, "ground_state": {"method": "r²SCAN+rVV10", "program": "dft", "energy_above_hull_meV_per_atom": 0, "magnetic_order": "antiferromagnetic"}, "notes_on_the_results": {"notes": ["The gap of these bands, 0.61 eV, is well under HSE06's, 1.35, so their edges may be other states than the real ones, or have other shapes.", "The magnetic cell is twice as large as the crystal's primitive cell. That folds the bands, so the next band can be the same one, brought from another wavevector.", "The remaining notes are on the crystal's structure and ground state.", "A non-collinear magnetic order, of which none was calculated, is likely to be lower."], "on_the_method": {"known_error": "We have no test on magnets or on crystals of molecules or on bands as narrow as its electrons' and holes', whose masses depend strongly on the functional, and whose real carriers often hop as small polarons."}}, "run_times": {"this_property": ["r²SCAN+rVV10 single point with band energies, 7 runs (24 atoms, 72 k-points, spin-polarised): from 38 s (bands at 2 k-points) to 2.6 min (bands at 320 k-points) on 16 vCPUs (Intel Xeon), summing to 12 min.", "BoltzTraP2, band interpolation and Boltzmann transport (24 atoms, 26 bands, 636 irreducible k-points): 43 s on 4 vCPUs (AMD EPYC).", "Together these used 3.3 vCPU-hours."]}}